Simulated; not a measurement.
{"formula": "Nb2MoO8", "space_group": "P1", "property": "electronic permittivity and Born charges", "method": {"name": "HSE06 perturbation theory, with the ions held, on the structure from r²SCAN", "program": "our DFT code", "known_error": "In our tests of HSE06 on 19 crystals without moments, the electronic permittivity was typically 2% from the measured one, and at worst 35% too low."}, "notes": ["The indices and the reflectance, at normal incidence, hold well below the gap and above the vibrations, and the polarisability is by Clausius and Mossotti's relation. A single permittivity is a mean over directions, and the single index and the reflectance follow from the mean electronic permittivity. The principal indices are listed lowest first, and the birefringence is their spread.", "Tensors have x along a and y in the plane of a and b, and a Born tensor is that of the atom at its site's listed position, with a row for each direction of the field. An element's sites are numbered in the structure's order.", "The structure's stability wasn't tested in HSE06.", "The remaining notes are on the crystal's structure and ground state.", "The gap in r²SCAN is typically 20 to 30% too narrow, by our tests."], "values": {"electronic_permittivity": 4.48, "refractive_index": 2.12, "principal_refractive_indices": [2.044, 2.1, 2.203], "birefringence": 0.16, "reflectance_below_the_gap": 0.128, "electronic_polarisability_Å3_per_formula_unit": 19.9, "electronic_permittivity_tensor": [[4.3, -0.12, -0.01], [-0.12, 4.31, -0.11], [-0.01, -0.11, 4.83]], "born_charges_e": [{"site": "Nb1", "mean": 7.0, "tensor": [[6.51, 0.04, -0.07], [0.03, 7.0, -0.25], [-0.12, -0.35, 7.5]]}, {"site": "Nb2", "mean": 6.99, "tensor": [[6.47, -0.03, 0.06], [-0.01, 6.96, -0.19], [0.09, -0.29, 7.53]]}, {"site": "Mo", "mean": 7.3, "tensor": [[7.08, -0.85, 0], [-0.85, 6.17, -0.26], [-0.01, -0.05, 8.65]]}, {"site": "O1", "mean": -3.01, "tensor": [[-0.98, -0.09, 0.36], [-0.09, -1.1, 0.82], [0.6, 1.06, -6.95]]}, {"site": "O2", "mean": -2.01, "tensor": [[-0.83, 0.65, 0], [0.26, -4.31, 0.02], [-0.01, 0.02, -0.88]]}, {"site": "O3", "mean": -2.99, "tensor": [[-0.98, -0.06, -0.35], [-0.03, -1.03, 0.09], [-0.57, -0.15, -6.96]]}, {"site": "O4", "mean": -2.5, "tensor": [[-1.06, 0.02, 0.01], [0, -5.27, 0.09], [0, 0.25, -1.18]]}, {"site": "O5", "mean": -2.97, "tensor": [[-5.02, -0.01, -0.01], [0, -1.15, -0.21], [0.01, -0.35, -2.76]]}, {"site": "O6", "mean": -2.34, "tensor": [[-5.15, 0.36, 0], [0.72, -0.84, 0.02], [0, 0, -1.04]]}, {"site": "O7", "mean": -2.96, "tensor": [[-4.99, 0, 0.01], [0.01, -1.15, -0.2], [0, -0.35, -2.74]]}, {"site": "O8", "mean": -2.51, "tensor": [[-1.06, -0.03, 0], [-0.02, -5.29, 0.07], [0.01, 0.21, -1.18]]}]}, "structure": {"cell": {"a": 3.855, "b": 3.982, "c": 10.274, "alpha": 89.59, "beta": 79.19, "gamma": 89.85}, "sites": [["Nb", "1a", 0, 0, 0], ["Nb", "1a", 0.3686, 0.1323, 0.2625], ["Mo", "1a", 0.2764, 0.1532, 0.6317], ["O", "1a", 0.1059, 0.0658, 0.8135], ["O", "1a", 0.238, 0.5828, 0.6315], ["O", "1a", 0.2877, 0.0742, 0.4492], ["O", "1a", 0.3681, 0.5784, 0.2603], ["O", "1a", 0.4761, 0.0607, 0.0486], ["O", "1a", 0.7226, 0.0939, 0.6315], ["O", "1a", 0.8936, 0.072, 0.2135], ["O", "1a", 0.9983, 0.5542, 0.0014]], "relaxed_in": "r²SCAN", "starting_structure": "a calculated one from the Alexandria database"}, "ground_state": {"method": "r²SCAN", "program": "our DFT code", "energy_above_hull_meV_per_atom": 14, "magnetic_order": "none"}, "repeats": [{"of": "the electrons' response", "report": ["VASP calculated the response to a field from finite fields in HSE06, on the structure from r²SCAN.", "Electronic permittivity ε∞, with the ions held: principal values of 4.15, 4.38 and 4.87, with a mean of 4.46. Well below the gap and above the vibrations, the mean gives a refractive index of 2.113, and the birefringence is 0.170.", "Born charges in e, as means over directions, with their range over an element's sites: Nb +6.96 to +7.01, Mo +7.25, O −3.00 to −1.99.", "VASP's response to a field is on a fixed k-mesh, and unlike our DFT code's has no test of its own error. We set its finite fields up to 2.5 times as strong as those from which VASP warns of tunnelling."]}], "run_times": {"this_property": ["Our DFT code, HSE06 single point (11 atoms, 36 k-points): 13 s on 16 vCPUs (AMD EPYC).", "Our DFT code, HSE06 DFPT permittivity and Born charges with their ground state (11 atoms, 36 k-points): 3.1 min on 16 vCPUs (AMD EPYC).", "Together these used 53 vCPU-minutes."]}}